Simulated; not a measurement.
{"material": "4 layers of BN, stacked as Ab Bc Ca Ab, with added electrons or holes", "series": ["4 layers of BN, stacked as Ab Bc Ca Ab: the density of added electrons changes"], "method": "Plane-wave PAW DFT in VASP, for free-standing layers, in r²SCAN+rVV10, rev-vdW-DF2, rev-vdW-DF2 with spin–orbit coupling and LDA at 550 eV and 36×36 k-points. Each method's structures were relaxed with no field or carriers, and their atoms are held, so only the electrons respond. Electrons are added, or for a negative density taken away, with Fermi–Dirac fillings at 300 K and a truncated Coulomb interaction. So their field is the same on both sides, as between two distant, equal gates. A point is null where that field would pull the electrons out into the vacuum. Energies are the electrons' free energies. There is no magnetism, and spin–orbit coupling only where it's named, though it can decide which valleys the carriers fill. VASP's BRMIX warning comes at the first mixing, since the runs start from neutral atoms. Each layer's type of structure is assumed, and it may never have been made in that form. The FFT grids are set by hand, so that compared runs share them, and VASP warns wherever one is under its accurate size.", "definitions": "A stacking's letters are its planes' sites from the bottom, with capitals for the anions and a space between layers. The potential's step is the electrostatic potential in the vacuum above less that below, and so is positive where the dipole points up. With carriers, each side's sloping potential is carried on to the plane midway between the outermost atoms. Each list runs over the stated points.", "known_errors": ["Against measurements, r²SCAN+rVV10's mean absolute error, as a share of their mean, is 38% for the steps of MoS₂'s and WSe₂'s bilayers with up to 5×10¹² carriers/cm² (Deb et al., arXiv:2206.12215; 9 values, mostly too high; 82% in changes between like cases, with 8 of 13 the right way; mark missed). The marks are our own, and were set beforehand. In rev-vdW-DF2 with spin–orbit coupling the error is 52%, with 13 of those changes the right way. Those devices had one gate, where this calculation has two, and their authors warn that the probe underestimates the step under a gate.", "With the atoms held, the lattice's own response is missing."], "added_electrons_1e13_per_cm2": [-3, -1, -0.3, 0], "stack": {"potential's_step_mV": {"r²SCAN+rVV10": [16.5, 105.5, 271.4, 362.4], "rev-vdW-DF2": [21.1, 145.7, 325.7, 415.6], "rev-vdW-DF2 with spin–orbit coupling": [21.1, 145.7, 325.7, 415.6], "LDA": [26.0, 180.9, 359.1, 446.0]}, "carriers'_share_on_each_layer_from_the_bottom": {"r²SCAN+rVV10": [[0.56, 0.12, 0.09, 0.23], [0.75, 0.17, 0.05, 0.02], [0.88, 0.11, 0.01, 0.0], null], "rev-vdW-DF2": [[0.59, 0.13, 0.08, 0.2], [0.8, 0.15, 0.03, 0.01], [0.9, 0.09, 0.01, 0.0], null], "rev-vdW-DF2 with spin–orbit coupling": [[0.59, 0.13, 0.08, 0.2], [0.8, 0.15, 0.03, 0.01], [0.9, 0.09, 0.01, 0.0], null], "LDA": [[0.6, 0.14, 0.09, 0.17], [0.81, 0.16, 0.03, 0.01], [0.9, 0.1, 0.01, 0.0], null]}, "Fermi_level_over_the_carriers'_band_edge_meV": {"r²SCAN+rVV10": [1.0, 29.0, 56.0, null], "rev-vdW-DF2": [-1.0, 26.0, 53.0, null], "rev-vdW-DF2 with spin–orbit coupling": [-1.0, 26.0, 53.0, null], "LDA": [-1.0, 26.0, 54.0, null]}}, "r²SCAN+rVV10_structure_of_the_stack": {"cell_A": [[2.1632, -1.2489, 0.0], [2.1632, 1.2489, 0.0], [0.0, 0.0, 24.0]], "fractional_positions": {"N": "0.0000 0.0000 0.2953; 0.3333 0.3333 0.4319; 0.6667 0.6667 0.5680; 0.0000 0.0000 0.7047", "B": "0.3333 0.3333 0.2954; 0.6667 0.6667 0.4320; 0.0000 0.0000 0.5681; 0.3333 0.3333 0.7046"}}, "run_times": ["r²SCAN+rVV10 relaxation in VASP, 2 runs (2 atoms): 38 to 69 s each on 8 vCPUs (AMD EPYC).", "r²SCAN+rVV10 relaxation in VASP (8 atoms): 329 s on 16 vCPUs (Intel Xeon).", "r²SCAN+rVV10 single point with carriers in VASP, 4 runs (8 atoms): 150 to 184 s each on 32 vCPUs (AMD EPYC).", "rev-vdW-DF2 relaxation in VASP, 2 runs (2 to 8 atoms): 56 to 284 s each on 8 vCPUs (AMD EPYC).", "rev-vdW-DF2 single point with carriers in VASP, 4 runs (8 atoms): 101 to 174 s each on 32 vCPUs (AMD EPYC, Intel Xeon).", "rev-vdW-DF2 single point with carriers and spin–orbit coupling in VASP, 4 runs (8 atoms): 494 to 719 s each on 32 vCPUs (AMD EPYC).", "LDA relaxation in VASP, 2 runs (2 to 8 atoms): 17 to 99 s each on 8 vCPUs (AMD EPYC).", "LDA single point with carriers in VASP, 4 runs (8 atoms): 53 to 78 s each on 32 vCPUs (AMD EPYC)."]}